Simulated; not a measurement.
{"formula": "MnPd6In3", "space_group": "P2_1/m", "property": "plasma frequency and Fermi velocity", "method": {"name": "r²SCAN", "program": "The DFT code and BoltzTraP2 26.3.1", "known_error": "In our tests on 28 metals, its plasma frequencies missed the measured ones by 13% in the median and were mostly too high, most of all in the magnets Fe and FeSn, at 1.7 and 2.6 times the measured."}, "notes": ["BoltzTraP2 interpolated the bands from 3596 irreducible k-points. The sums over the Fermi surface are at 300 K, without spin–orbit coupling. The plasma frequency is Drude's, unscreened. All electrons are taken to have one mean free path λ, which isn't calculated. Correlations that make electrons heavier are left out.", "These are the figures of the magnetic order that is given, and can change much with that order.", "The remaining notes are on the crystal's structure and ground state.", "A non-collinear magnetic order, of which none was calculated, may be lower.", "r²SCAN can give a metal moments that are too large, or that the real one lacks, and can choose the wrong order."], "values": {"plasma_frequency_eV": 4.46, "rms_fermi_velocity_1e5_m_per_s": 6.38, "resistivity_times_mean_free_path_1e-16_ohm_m2": 16.7, "lowest_plasma_frequency_eV": 3.45, "highest_plasma_frequency_eV": 5.63, "resistivity_times_mean_free_path_along_best_axis_1e-16_ohm_m2": 10.9, "resistivity_times_mean_free_path_along_worst_axis_1e-16_ohm_m2": 27.2}, "structure": {"cell": {"a": 7.608, "b": 4.649, "c": 10.012, "beta": 112.18}, "sites": [["Mn", "2e", 0.0444, 0.25, 0.4196], ["Pd", "2e", 0.1415, 0.25, 0.7081], ["Pd", "2e", 0.3334, 0.25, 0.3234], ["Pd", "2e", 0.5364, 0.25, 0.923], ["Pd", "2e", 0.7496, 0.25, 0.5138], ["Pd", "2e", 0.8425, 0.25, 0.8207], ["Pd", "2e", 0.9359, 0.25, 0.1333], ["In", "2e", 0.2151, 0.25, 0.0163], ["In", "2e", 0.4603, 0.25, 0.6203], ["In", "2e", 0.6407, 0.25, 0.2178]], "relaxed_in": "r²SCAN", "starting_structure": "a calculated one from the Alexandria database"}, "ground_state": {"method": "r²SCAN", "program": "dft", "energy_above_hull_meV_per_atom": 50, "magnetic_order": "antiferromagnetic"}, "notes_on_the_results": {"notes": ["The plasma frequency is 5.63 eV along b, 4.03 at 5° from c and 3.45 at 5° from the normal to the bc plane, with a root mean square of 4.46. On their own k-mesh, these sums have 0.31 states per eV and atom at the Fermi level.", "The resistivity times λ is 10.9 × 10⁻¹⁶ Ω m² along b, 19.6 at 6° from c and 27.2 at 6° from the normal to the bc plane, with a harmonic mean of 16.7."]}, "run_times": {"this_property": ["r²SCAN single point with band energies, 30 runs (20 atoms, 270 k-points, spin-polarised): from 2.8 min (bands at 160 k-points) to 8.4 min (bands at 277 k-points) on 16 vCPUs (Intel Xeon), summing to 2.7 h.", "BoltzTraP2, band interpolation and Boltzmann transport, 4 runs (20 atoms): from 7 s (20 bands, 74 irreducible k-points) to 15 s (22 bands, 1,332 irreducible k-points) on 4 vCPUs (AMD EPYC), summing to 37 s.", "BoltzTraP2, band interpolation and Boltzmann transport (20 atoms, 22 bands, 3,596 irreducible k-points): 37 s on 32 vCPUs (Intel Xeon).", "Together these used 43 vCPU-hours."]}}